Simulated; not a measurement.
{"formula": "CaV4O9", "space_group": "P4/n", "property": "refractive index and optical absorption", "method": {"name": "r²SCAN+U by independent particles, moved to HSE06's gap, without excitons, local fields, phonons or spin–orbit coupling", "program": "dft", "known_error": "We have no test on magnets, and in our tests on 54 other crystals with direct gaps over 1.2 eV, it missed the refractive index measured below the gap by 3% on average."}, "notes": ["In a magnet one shift for all transitions is crude, and those within an ion's own shell, which colour many such crystals, are missing.", "The onsets share the error of HSE06's gap. In our tests on seven magnetic oxides of Ti or V, HSE06's gap was 0.9 to 2.2 eV wider than the measured one.", "The remaining notes are on the crystal's structure and ground state.", "r²SCAN+U can choose the wrong magnetic order, or give one to a crystal that really has none.", "A U can give moments to a compound with one d electron that really has none, as it does the metal SrVO₃, and VO₂, whose ions really pair."], "caution": "The crystal's structure or ground state is in some doubt; see the notes after the results.", "values": {"refractive_index_at_long_wavelengths": 1.98, "electronic_permittivity": 3.93, "refractive_index_at_589_nm": 2.03, "refractive_index_at_589_nm_by_polarisation": {"across c": 1.93, "along c": 2.2}, "birefringence_at_long_wavelengths": 0.26, "birefringence_at_589_nm": 0.272, "abbe_number": 33, "onset_of_direct_absorption_at_1_per_μm_eV": 4.11, "onset_above_band_gap_eV": 0.13, "onset_of_direct_absorption_at_10_per_μm_eV": 5.59, "direct_absorption_at_589_nm_per_μm": 0, "efficiency_of_an_ideal_solar_cell_0.5_μm_thick_by_direct_absorption_percent": 0.0}, "structure": {"origin_choice": 2, "cell": {"a": 8.303, "c": 5.007}, "sites": [["Ca", "2c", 0.25, 0.25, 0.3361], ["V", "8g", 0.0367, 0.6589, 0.1306], ["O", "2a", 0.25, 0.75, 0], ["O", "8g", 0.0002, 0.3227, 0.5552], ["O", "8g", 0.0434, 0.1431, 0.0334]], "relaxed_in": "r²SCAN+U (U = 1 eV on V)", "starting_structure": "a measured one from the Crystallography Open Database"}, "ground_state": {"method": "r²SCAN+U", "program": "dft", "energy_above_hull_meV_per_atom": 6, "magnetic_order": "antiferromagnetic", "kind_of_order_is_decided_in_this_method": false}, "notes_on_the_results": {"notes": ["Every transition is moved up by 1.65 eV, which makes the least direct gap 3.99 eV, as in HSE06. That is also its band gap.", "The transition across r²SCAN+U's least direct gap is forbidden or nearly so: its Kane energy 2|p|²/m is under 0.01 eV. The first transition at that point whose mean Kane energy is 1 eV or more lies 2.82 eV higher.", "Some polarisation reaches 1 per μm at 4.08 eV, and at 4.25 eV all of them do, a spread of 0.17 eV. By axis, it is first reached at 4.08 eV across c and 4.25 eV along c.", "Up to 11 eV, the mean ε₂, smoothed, has peaks of 0.74 at 4.4 eV, 0.77 at 5.7 eV, 7.3 at 8.3 eV and 7.2 at 9.3 eV.", "The remaining notes are on the crystal's structure and ground state.", "Learned potentials relaxed some other structures of this formula and put them higher, and DFT didn't calculate them, so one may still be lower.", "The magnetic order is undecided, since the lowest states are too close to rank with confidence."]}, "run_times": {"this_property": ["HSE06 single point with band energies (56 atoms, 8 k-points, bands at 2 k-points, spin-polarised): 8.1 min on 32 vCPUs (Intel Xeon).", "r²SCAN+U single point with independent-particle optics, 2 runs (56 atoms, 64 k-points, spin-polarised): 2.8 min (1 k-point for the optics, 177 empty bands) and 77 min (254 empty bands) on 16 vCPUs.", "Together these used 25 vCPU-hours."]}}